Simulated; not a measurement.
{"formula": "Ga3AsTeSe2", "space_group": "Cm", "property": "second-order optical susceptibility", "method": {"name": "r²SCAN perturbation theory to third order, for the electrons at low frequency with the ions held, on the structure from r²SCAN+rVV10", "program": "The DFT code, with our own scripts for the figures over directions", "known_error": "The error of these figures isn't known, since our tests against measurement counted no such run."}, "notes": ["The response has local fields but no excitons, and keeps r²SCAN's own gap, which is about 0.5 eV on its k-mesh, though a mesh can miss the band edges.", "The values leave out spin–orbit coupling."], "caution": "Some of these results are doubtful; see the notes after them.", "structure": {"cell": {"a": 13.237, "b": 3.976, "c": 6.844, "beta": 98.49}, "sites": [["Ga", "2a", 0, 0, 0], ["Ga", "2a", 0.2351, 0, 0.7787], ["Ga", "2a", 0.4878, 0, 0.5057], ["As", "2a", 0.4241, 0, 0.8233], ["Te", "2a", 0.6863, 0, 0.53], ["Se", "2a", 0.1786, 0, 0.0853], ["Se", "2a", 0.9208, 0, 0.3093]], "relaxed_in": "r²SCAN+rVV10", "starting_structure": "a calculated one, made by putting other elements into a structure from the Materials Project or the Crystallography Open Database and relaxing it with the learned potential PET-OMat"}, "values": {"powder_d_pm_per_V": null, "largest_d_with_pump_and_harmonic_polarised_alike_pm_per_V": null}, "ground_state": {"method": "r²SCAN+rVV10", "program": "dft", "energy_above_hull_meV_per_atom": 27, "magnetic_order": "none"}, "notes_on_the_results": {"notes": ["This run failed a check, so its figures are only in these notes, as calculated, and aren't given as values. In r²SCAN+rVV10 the least direct gap is only 0.45 eV, under our limit of 0.7 eV, below which a response of third order depends strongly on the gap, and may not be converged.", "d = χ⁽²⁾/2 in pm/V, with x along a, y along b and z normal to both: d₁₃ = −69.5, d₃₂ = −59.4, d₁₁ = +53.0, d₃₃ = +38.2, d₃₁ = +36.9, d₁₂ = −31.8, and symmetry gives the rest.", "Kurtz and Perry's root mean square over orientations, as for a powder, is 67.1 pm/V. With the pump and its harmonic polarised alike, d reaches 121 pm/V, at θ = 33° from z and φ = 180° from x.", "The electrons' refractive index at low frequency is 2.936 for light polarised at θ = 58° from z and φ = 0° from x; 3.009 at θ = 32° from z and φ = 180° from x; 3.036 along b (x lies along a, and z is normal to a and b). Miller's ratio, the powder's d over the cube of the mean susceptibility of 7.96, is 0.133 pm/V. The run bounds its own numerical error at 0.52 pm/V in an entry of d.", "The remaining notes are on the crystal's structure and ground state.", "In r²SCAN+rVV10, a gap as narrow as this crystal's is often half the real one, or less."]}, "run_times": {"this_property": ["r²SCAN DFPT Raman tensors and χ⁽²⁾ with their ground state (7 atoms, 144 k-points, 726-point k-mesh for the density and further k-points of its own for the field's response): 29 min on 16 vCPUs (Intel Xeon)."]}}